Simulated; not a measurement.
{"series": "Core levels of the products of the adsorption of compounds of Al on dried amorphous SiO₂, with strained, exposed Si and 1.4 free OH per nm²", "what_changes": "the ligands", "about": "These values are gathered from the members' own records, and the series may have further members that aren't given here. A pair of members is compared in the methods that have both. The methods disagree on it if two put it in opposite orders, each by more than any stated margin, and it's otherwise too close to tell if one is within that margin. Signs are counted likewise. A percentage is null where the mean size is within the margin. Agreement between methods doesn't show that they're right.", "quantities": [{"quantity": "Al 2p3/2 binding energy from the clean face's vacuum level, in eV", "methods_and_checks": ["Plane-wave PAW DFT in VASP 6.6.1, as the difference of total energies with and without a core hole, corrected on a surface for the hole's periodic images. Each functional takes the same structure, which r²SCAN+rVV10 in our DFT code relaxed, mostly from a learned potential's proposal. Each element's binding energies are tied to one measured line, so the functionals' agreement on their size shows little, and it's their changes between members that test them. The runs have a frozen core, and on our test molecules r²SCAN's 2p shifts of Al, Si, P and S were on average 6 to 7% larger than all-electron PySCF's, by up to 0.6 eV, and some metals' were off by as large a share or more. A small shift whose initial- and final-state parts nearly cancel can be off by a larger one. A member with unlike atoms of an element gives the sort that its note names. Unless the quantity names an element, that atom can be of another element from one member to the next, as the one that binds comes first. Outside metals each face has its own zero, its vacuum level, so a change of binding energy between faces includes that of their potentials, and spectra wouldn't show it as it stands. Members can differ in their site and coverage, and their own records have the known errors."], "members": [{"member": "AlCl3", "note": "2p3/2 of Al in AlCl2, bonded to 2 Cl, and to 2 O of the surface; its sort is unchecked against measurements", "r²SCAN": 80.83, "HSE06": 80.81, "PBEsol": 80.58}, {"member": "AlMe2Cl", "note": "2p3/2 of Al in CH3AlCl, bonded to C and Cl, and to O of the surface; its sort is unchecked against measurements", "r²SCAN": 80.89, "HSE06": 80.91, "PBEsol": 80.72}, {"member": "AlMe3", "note": "2p3/2 of Al in C2H6Al, bonded to 2 C, and to 2 O of the surface; its sort is unchecked against measurements", "r²SCAN": 79.05, "HSE06": 79.02, "PBEsol": 78.93}, {"member": "AlMe2(OiPr)", "note": "2p3/2 of Al in C5H13AlO, bonded to 2 C and O, and to O of the surface; its sort is unchecked against measurements", "r²SCAN": 79.06, "HSE06": 79.02, "PBEsol": 78.94}, {"member": "AlEt3", "note": "2p3/2 of Al in C4H10Al, bonded to 2 C, and to O of the surface; its sort is unchecked against measurements", "r²SCAN": 79.38, "HSE06": 79.38, "PBEsol": 79.28}], "agreement": {"margin": 0.1, "all methods": {"on_each_member's_sign": {"agree": 5, "disagree": 0}, "on_each_pair's_order": {"agree": 8, "disagree": 0, "too_close_to_tell": 2}}, "HSE06 against r²SCAN": {"on_each_member's_sign": {"agree": 5, "disagree": 0}, "on_each_pair's_order": {"agree": 8, "disagree": 0, "too_close_to_tell": 2}, "mean_difference": -0.014, "mean_absolute_difference_as_percent_of_the_mean_size": 0.0, "mean_absolute_difference_in_changes_between_members_as_percent_of_their_mean_size": 2.8}, "PBEsol against r²SCAN": {"on_each_member's_sign": {"agree": 5, "disagree": 0}, "on_each_pair's_order": {"agree": 8, "disagree": 0, "too_close_to_tell": 2}, "mean_difference": -0.152, "mean_absolute_difference_as_percent_of_the_mean_size": 0.2, "mean_absolute_difference_in_changes_between_members_as_percent_of_their_mean_size": 6.4}}}, {"quantity": "shift of the named atom's line from the free molecule's, in eV", "methods_and_checks": ["Plane-wave PAW DFT in VASP 6.6.1, as the difference of total energies with and without a core hole, corrected on a surface for the hole's periodic images. Each functional takes the same structure, which r²SCAN+rVV10 in our DFT code relaxed, mostly from a learned potential's proposal. Each element's binding energies are tied to one measured line, so the functionals' agreement on their size shows little, and it's their changes between members that test them. The runs have a frozen core, and on our test molecules r²SCAN's 2p shifts of Al, Si, P and S were on average 6 to 7% larger than all-electron PySCF's, by up to 0.6 eV, and some metals' were off by as large a share or more. A small shift whose initial- and final-state parts nearly cancel can be off by a larger one. A member with unlike atoms of an element gives the sort that its note names. Unless the quantity names an element, that atom can be of another element from one member to the next, as the one that binds comes first. Outside metals each face has its own zero, its vacuum level, so a change of binding energy between faces includes that of their potentials, and spectra wouldn't show it as it stands. Members can differ in their site and coverage, and their own records have the known errors."], "members": [{"member": "AlCl3", "note": "2p3/2 of Al in AlCl2, bonded to 2 Cl, and to 2 O of the surface; counted from free AlCl3's Al bonded to 3 Cl; its sort is unchecked against measurements", "r²SCAN": -1.81, "HSE06": -1.83, "PBEsol": -1.83}, {"member": "AlMe2Cl", "note": "2p3/2 of Al in CH3AlCl, bonded to C and Cl, and to O of the surface; counted from free AlMe2Cl's Al bonded to 2 C and Cl; its sort is unchecked against measurements", "r²SCAN": 0.44, "HSE06": 0.47, "PBEsol": 0.35}, {"member": "AlMe3", "note": "2p3/2 of Al in C2H6Al, bonded to 2 C, and to 2 O of the surface; counted from free AlMe3's Al bonded to 3 C; its sort is unchecked against measurements", "r²SCAN": -0.29, "HSE06": -0.28, "PBEsol": -0.39}, {"member": "AlMe2(OiPr)", "note": "2p3/2 of Al in C5H13AlO, bonded to 2 C and O, and to O of the surface; counted from free AlMe2(OiPr)'s Al bonded to O and 2 C; its sort is unchecked against measurements", "r²SCAN": -0.38, "HSE06": -0.41, "PBEsol": -0.44}, {"member": "AlEt3", "note": "2p3/2 of Al in C4H10Al, bonded to 2 C, and to O of the surface; counted from free AlEt3's Al bonded to 3 C; its sort is unchecked against measurements", "r²SCAN": 0.48, "HSE06": 0.5, "PBEsol": 0.41}], "agreement": {"margin": 0.1, "all methods": {"on_each_member's_sign": {"agree": 5, "disagree": 0}, "on_each_pair's_order": {"agree": 8, "disagree": 0, "too_close_to_tell": 2}}, "HSE06 against r²SCAN": {"on_each_member's_sign": {"agree": 5, "disagree": 0}, "on_each_pair's_order": {"agree": 8, "disagree": 0, "too_close_to_tell": 2}, "mean_difference": 0.002, "mean_absolute_difference_as_percent_of_the_mean_size": 3.2, "mean_absolute_difference_in_changes_between_members_as_percent_of_their_mean_size": 3.0}, "PBEsol against r²SCAN": {"on_each_member's_sign": {"agree": 5, "disagree": 0}, "on_each_pair's_order": {"agree": 8, "disagree": 0, "too_close_to_tell": 2}, "mean_difference": -0.068, "mean_absolute_difference_as_percent_of_the_mean_size": 10.0, "mean_absolute_difference_in_changes_between_members_as_percent_of_their_mean_size": 3.5}}}, {"quantity": "Cl 2p3/2 binding energy from the clean face's vacuum level, in eV", "methods_and_checks": ["Plane-wave PAW DFT in VASP 6.6.1, as the difference of total energies with and without a core hole, corrected on a surface for the hole's periodic images. Each functional takes the same structure, which r²SCAN+rVV10 in our DFT code relaxed, mostly from a learned potential's proposal. Each element's binding energies are tied to one measured line, so the functionals' agreement on their size shows little, and it's their changes between members that test them. The runs have a frozen core, and on our test molecules r²SCAN's 2p shifts of Al, Si, P and S were on average 6 to 7% larger than all-electron PySCF's, by up to 0.6 eV, and some metals' were off by as large a share or more. A small shift whose initial- and final-state parts nearly cancel can be off by a larger one. A member with unlike atoms of an element gives the sort that its note names. Unless the quantity names an element, that atom can be of another element from one member to the next, as the one that binds comes first. Outside metals each face has its own zero, its vacuum level, so a change of binding energy between faces includes that of their potentials, and spectra wouldn't show it as it stands. Members can differ in their site and coverage, and their own records have the known errors."], "members": [{"member": "AlCl3", "note": "2p3/2 of Cl, bonded to Si of the surface; its sort is unchecked against measurements", "r²SCAN": 205.76, "HSE06": 205.78, "PBEsol": 205.75}, {"member": "AlMe2Cl", "note": "2p3/2 of Cl in CH3AlCl, bonded to Al; its sort is unchecked against measurements", "r²SCAN": 205.6, "HSE06": 205.58, "PBEsol": 205.58}], "agreement": {"margin": 0.1, "all methods": {"on_each_member's_sign": {"agree": 2, "disagree": 0}, "on_each_pair's_order": {"agree": 1, "disagree": 0}}, "HSE06 against r²SCAN": {"on_each_member's_sign": {"agree": 2, "disagree": 0}, "on_each_pair's_order": {"agree": 1, "disagree": 0}, "mean_difference": 0.0, "mean_absolute_difference_as_percent_of_the_mean_size": 0.0, "mean_absolute_difference_in_changes_between_members_as_percent_of_their_mean_size": 25.0}, "PBEsol against r²SCAN": {"on_each_member's_sign": {"agree": 2, "disagree": 0}, "on_each_pair's_order": {"agree": 1, "disagree": 0}, "mean_difference": -0.015, "mean_absolute_difference_as_percent_of_the_mean_size": 0.0, "mean_absolute_difference_in_changes_between_members_as_percent_of_their_mean_size": 6.2}}}, {"quantity": "shift from the substrate's own line, of a surface atom that the species has changed, in eV", "methods_and_checks": ["Plane-wave PAW DFT in VASP 6.6.1, as the difference of total energies with and without a core hole, corrected on a surface for the hole's periodic images. Each functional takes the same structure, which r²SCAN+rVV10 in our DFT code relaxed, mostly from a learned potential's proposal. Each element's binding energies are tied to one measured line, so the functionals' agreement on their size shows little, and it's their changes between members that test them. The runs have a frozen core, and on our test molecules r²SCAN's 2p shifts of Al, Si, P and S were on average 6 to 7% larger than all-electron PySCF's, by up to 0.6 eV, and some metals' were off by as large a share or more. A small shift whose initial- and final-state parts nearly cancel can be off by a larger one. A member with unlike atoms of an element gives the sort that its note names. Unless the quantity names an element, that atom can be of another element from one member to the next, as the one that binds comes first. Outside metals each face has its own zero, its vacuum level, so a change of binding energy between faces includes that of their potentials, and spectra wouldn't show it as it stands. Members can differ in their site and coverage, and their own records have the known errors."], "members": [{"member": "AlCl3", "note": "1s of surface O bonded to Si, and to Al of the species; its sort is unchecked against measurements", "r²SCAN": -1.1, "HSE06": -1.13, "PBEsol": -1.1}, {"member": "AlMe2Cl", "note": "2p3/2 of surface Si bonded to 3 O, and to C of the species; its sort is unchecked against measurements", "r²SCAN": -0.34, "HSE06": -0.33, "PBEsol": -0.29}, {"member": "AlMe3", "note": "1s of surface O bonded to Si, and to Al of the species; its sort is unchecked against measurements", "r²SCAN": -1.59, "HSE06": -1.65, "PBEsol": -1.56}, {"member": "AlMe2(OiPr)", "note": "1s of surface O bonded to Si, and to Al of the species; its sort is unchecked against measurements", "r²SCAN": -1.48, "HSE06": -1.53, "PBEsol": -1.46}, {"member": "AlEt3", "note": "2p3/2 of surface Si bonded to 3 O, and to C of the species; its sort is unchecked against measurements", "r²SCAN": -0.63, "HSE06": -0.62, "PBEsol": -0.58}], "agreement": {"margin": 0.1, "all methods": {"on_each_member's_sign": {"agree": 5, "disagree": 0}, "on_each_pair's_order": {"agree": 9, "disagree": 0, "too_close_to_tell": 1}}, "HSE06 against r²SCAN": {"on_each_member's_sign": {"agree": 5, "disagree": 0}, "on_each_pair's_order": {"agree": 10, "disagree": 0}, "mean_difference": -0.024, "mean_absolute_difference_as_percent_of_the_mean_size": 3.1, "mean_absolute_difference_in_changes_between_members_as_percent_of_their_mean_size": 6.0}, "PBEsol against r²SCAN": {"on_each_member's_sign": {"agree": 5, "disagree": 0}, "on_each_pair's_order": {"agree": 9, "disagree": 0, "too_close_to_tell": 1}, "mean_difference": 0.03, "mean_absolute_difference_as_percent_of_the_mean_size": 2.9, "mean_absolute_difference_in_changes_between_members_as_percent_of_their_mean_size": 3.9}}}, {"quantity": "C 1s binding energy from the clean face's vacuum level, in eV", "methods_and_checks": ["Plane-wave PAW DFT in VASP 6.6.1, as the difference of total energies with and without a core hole, corrected on a surface for the hole's periodic images. Each functional takes the same structure, which r²SCAN+rVV10 in our DFT code relaxed, mostly from a learned potential's proposal. Each element's binding energies are tied to one measured line, so the functionals' agreement on their size shows little, and it's their changes between members that test them. The runs have a frozen core, and on our test molecules r²SCAN's 2p shifts of Al, Si, P and S were on average 6 to 7% larger than all-electron PySCF's, by up to 0.6 eV, and some metals' were off by as large a share or more. A small shift whose initial- and final-state parts nearly cancel can be off by a larger one. A member with unlike atoms of an element gives the sort that its note names. Unless the quantity names an element, that atom can be of another element from one member to the next, as the one that binds comes first. Outside metals each face has its own zero, its vacuum level, so a change of binding energy between faces includes that of their potentials, and spectra wouldn't show it as it stands. Members can differ in their site and coverage, and their own records have the known errors."], "members": [{"member": "AlMe2Cl", "note": "1s of C in CH3, bonded to 3 H, and to Si of the surface; its sort is unchecked against measurements", "r²SCAN": 290.52, "HSE06": 290.57, "PBEsol": 290.54}, {"member": "AlMe3", "note": "1s of C in CH3, bonded to 3 H, and to Si of the surface; its sort is unchecked against measurements", "r²SCAN": 290.44, "HSE06": 290.49, "PBEsol": 290.46}, {"member": "AlMe2(OiPr)", "note": "1s of C in C5H13AlO, bonded to 3 H and Al; its sort is unchecked against measurements", "r²SCAN": 288.99, "HSE06": 289.03, "PBEsol": 289.06}, {"member": "AlEt3", "note": "1s of C in C2H5, bonded to 2 H and C, and to Si of the surface; its sort is unchecked against measurements", "r²SCAN": 290.27, "HSE06": 290.34, "PBEsol": 290.33}], "agreement": {"margin": 0.1, "all methods": {"on_each_member's_sign": {"agree": 4, "disagree": 0}, "on_each_pair's_order": {"agree": 5, "disagree": 0, "too_close_to_tell": 1}}, "HSE06 against r²SCAN": {"on_each_member's_sign": {"agree": 4, "disagree": 0}, "on_each_pair's_order": {"agree": 5, "disagree": 0, "too_close_to_tell": 1}, "mean_difference": 0.0525, "mean_absolute_difference_as_percent_of_the_mean_size": 0.0, "mean_absolute_difference_in_changes_between_members_as_percent_of_their_mean_size": 1.9}, "PBEsol against r²SCAN": {"on_each_member's_sign": {"agree": 4, "disagree": 0}, "on_each_pair's_order": {"agree": 5, "disagree": 0, "too_close_to_tell": 1}, "mean_difference": 0.0425, "mean_absolute_difference_as_percent_of_the_mean_size": 0.0, "mean_absolute_difference_in_changes_between_members_as_percent_of_their_mean_size": 4.0}}}]}